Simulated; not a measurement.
{"molecule": "SnClBr3", "what": "The cross section and rate for the ionisation of tribromochlorotin by electrons, with its polarisability, in the gas", "formula": "Br3ClSn", "about": "Each species is calculated as one molecule in vacuum, in its lowest form found. Molecules are chosen to fill series, and some have never been made.", "series": ["The ions of MClBr3, in the gas", "The ions of SnBr3X, in the gas", "The ions of SnClX3, in the gas", "The ions of SnCl₄₋ₙBrₙ, in the gas", "The ions of SnClBrₙ, in the gas"], "method": {"structure": "The lowest form found of the neutral, a singlet, from starts that the learned potential OrbMol-v2 proposed. It was relaxed in ωB97X-D3(BJ), in PySCF.", "cross_section": "The binary-encounter-Bethe (BEB) model of Kim and Rudd (Phys. Rev. A 50, 3954), a formula with no fitted constant, on the binding and kinetic energies of Hartree–Fock orbitals from PySCF 2.15.1. Those are in def2-TZVP. The level with the largest share (55%) of the orbital that ωB97X-D3(BJ)'s ion lacks is moved to ωB97M-V's vertical ionisation energy, as is any that lies above that, and the others keep Hartree–Fock's energies, which are often too deep. The rates depend strongly on those levels, so they're rougher than the peak. It's the total over all the ions that a collision gives, but leaves out excitation followed by autoionisation. Orbitals of like energies are listed together. Atoms beyond Ne have that basis uncontracted, and SBKJC core potentials, after Huo and Kim (Chem. Phys. Lett. 319, 576). Ionisation from those cores is left out.", "on_G₀W₀'s_levels": "The same sum, on ωB97X-D3(BJ)'s orbitals in that basis, with their binding energies from PySCF's G₀W₀ (density-fitted, by analytic continuation), and with no level moved. Each estimates a band of the photoelectron spectrum, without spin–orbit coupling, though beyond about 20 eV a real band often breaks up into satellites. Levels that DFT puts deeper than 40 eV only keep DFT's energies, and are marked so. A level's make-up is Löwdin's, in the free atoms' orbitals.", "dipole_and_polarisability": "ωB97M-V without its VV10 term, in PySCF, with all electrons in x2c-TZVPPall and diffuse functions. The polarisability is the electronic part alone, from the dipole in small static fields."}, "checks_against_measurements": ["On 13 measured peak cross sections of main-group molecules (etchants, CO2 and halides of Si, Ga, Ge and Sn), BEB on Hartree–Fock's levels is off by a mean of 1.54 Å² (20.6%), and it misses the limits that were set beforehand (20% in values, 50% in their differences, and 85% of those with the right sign). Its mean signed error is -9.8%, and its largest is 3.71 Å². Its differences between related molecules are 38% off, and 10 of the 11 that are clearly not zero have the right sign. On those 13, BEB on G₀W₀'s levels is off by 22.7%, and misses the limits too. On 7 more (alcohols, oxides of nitrogen and C2H2), which are too few to judge, the two are off by 12.5% and 20.6%, or 16.1% and 19.5% with a rough value for SiMe4.", "The rates, and the cross sections away from the peak, aren't checked.", "On 240 measured photoelectron bands up to 20 eV, of 50 small closed-shell molecules with no metal (matched in order), G₀W₀ is off by a mean of 0.24 eV (1.6%) and at most 1.0 eV, which passes the limit of 3% that was set beforehand. On 58 measured first bands of closed shells, many with heavy atoms, G₀W₀ is off by a mean of 0.15 eV (1.3%) and at most 0.5 eV, which passes the limit of 3% that was set beforehand. Radicals' aren't checked.", "On 16 measured polarisabilities (of hydrides, halides, three metallocenes and OsO4), ωB97M-V is off by a mean of 0.31 Å³ (3.6%), which passes the limit of 6% that was set beforehand, as do its trends. It had no case like this one, so this counts as unchecked."], "vertical_ionisation_energy_eV": {"ωB97M-V": 11.08, "PBE0-D3(BJ)": 10.59, "r²SCAN-D4": 10.33, "B2GP-PLYP-D3(BJ)": 11.07, "CCSD(T)": 11.09}, "Hartree–Fock_orbitals_[binding_eV,kinetic_eV,electrons]": [[11.9, 18.8, 2, "moved to the ionisation energy"], [12.0, 18.7, 4], [12.3, 18.4, 6], [13.0, 20.9, 4], [14.4, 17.6, 6], [18.3, 14.1, 2], [28.7, 13.1, 6], [30.2, 13.2, 2]], "BEB_cross_section_Å²": {"12 eV": 0.127, "15 eV": 2.51, "20 eV": 7.17, "30 eV": 12.8, "50 eV": 16.8, "70 eV": 17.1, "100 eV": 16.1, "200 eV": 12.1, "500 eV": 6.81, "1000 eV": 4.05}, "its_peak": {"eV": 64, "Å²": 17.2}, "BEB_rate_coefficient_for_Maxwellian_electrons_m³_per_s": {"kT = 2 eV": {"value": 3.2e-16, "with_the_methods'_highest_and_lowest_ionisation_energies": [3.2e-16, 3.7e-16]}, "kT = 3 eV": {"value": 3.2e-15, "with_the_methods'_highest_and_lowest_ionisation_energies": [3.2e-15, 3.5e-15]}, "kT = 5 eV": {"value": 2.4e-14, "with_the_methods'_highest_and_lowest_ionisation_energies": [2.4e-14, 2.5e-14]}, "kT = 10 eV": {"value": 1.3e-13, "with_the_methods'_highest_and_lowest_ionisation_energies": [1.3e-13, 1.3e-13]}}, "on_G₀W₀'s_levels": {"G₀W₀_levels_[binding_eV,kinetic_eV,electrons,make-up]": [[11.3, 19.1, 6, "97% Br 4p"], [11.7, 18.7, 6, "89% Br 4p"], [12.3, 21.2, 4, "66% Cl 3p, 33% Br 4p"], [13.6, 16.5, 4, "60% Br 4p"], [13.8, 18.7, 2, "50% Cl 3p, 30% Br 4p"], [17.1, 14.0, 2, "34% Br 4p, 33% Sn 5s"], [24.7, 13.6, 6, "76% Br 4s"], [25.6, 12.3, 2, "49% Cl 3s, 32% Br 4s"]], "BEB_cross_section_Å²": {"12 eV": 0.387, "15 eV": 3.51, "20 eV": 8.59, "30 eV": 14.7, "50 eV": 18.8, "70 eV": 19.0, "100 eV": 17.8, "200 eV": 13.2, "500 eV": 7.37, "1000 eV": 4.36}, "its_peak": {"eV": 62, "Å²": 19.1}, "BEB_rate_coefficient_for_Maxwellian_electrons_m³_per_s": {"kT = 2 eV": 4.5e-16, "kT = 3 eV": 4.2e-15, "kT = 5 eV": 2.9e-14, "kT = 10 eV": 1.5e-13}, "agreement": "Its first level, at 11.23 eV, is within 1% of ωB97M-V's vertical ionisation energy without its spin–orbit shift. Its peak is 11% above that on Hartree–Fock's levels, and its rate at kT = 3 eV is 30% above theirs."}, "in_ωB97M-V": {"dipole_moment_D": 0.47, "mean_polarisability_Å³": 17.5}, "atoms_in_ωB97X-D3(BJ)_Å": "Sn 0.000 0.000 0.000; Cl 0.544 -2.216 0.122; Br 0.107 0.706 -2.311; Br 1.574 1.271 1.326; Br -2.241 0.306 0.858", "run_times": ["ωB97X-D3(BJ) relaxations of a neutral species, with its vibrations, and its single points in four functionals and with spin–orbit coupling, and its ions at that structure, its Hartree–Fock orbitals and its dipole in small fields, in PySCF (5 atoms): 846 s on 8 vCPUs (AMD EPYC).", "ωB97X-D3(BJ) single points of a neutral and its cation, with the neutral's Hartree–Fock orbitals and G0W0 levels, in PySCF (5 atoms): 153 s on 8 vCPUs (Intel Xeon)."]}